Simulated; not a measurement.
{"formula": "Ca3Pd2Ga2", "space_group": "Pbcm", "property": "orbital make-up of the electronic states", "method": {"name": "r²SCAN, with Löwdin's projections of the states", "program": "our DFT code", "known_error": "In our tests on 61 crystals, our DFT code and VASP agreed within 0.05 eV on a centre and 1 point on a share nine times in ten, but another choice of orbitals often changes a share by 10 to 60% of itself, and typically moves a centre by 0.1 eV, or by 0.3 for an early metal's d and 0.7 for a metal's p."}, "notes": ["Our DFT code projects the states on free atoms' orbitals, made orthogonal by Löwdin's method, and our own script averages over energy, so counts and shares are approximate.", "A shell's centre is the mean energy of the middle 80% of its filled states, over all its element's atoms, and its marks are the means around their 10% and 90% points. Its count includes its share of the bonds, so a formally empty shell has one too.", "Energies are from the Fermi level, and states are counted down to −12 eV, or −17 for Ga 4s and Ga 4p. A shell may have gaps between its marks, so its centre is a mean and needn't be a level. Weight in a distant band can pull a mark far out, and the centre too.", "Densities of states are of both spins, and are converged to about 5%, except beside narrow peaks and in dips. Those at the Fermi level are averaged over about 0.1 eV, so beside a steep edge they take in its tail.", "The rest of the states lies in shells that aren't named, such as most elements' outer s, or in no orbital, as between the atoms. Most metals' empty p shells aren't projected on, so their neighbours' counts and shares take in part of that weight.", "The empty d shell of Ca is projected on for the shares, and not for the counts.", "The d shell of Ca is wide enough to take in part of the neighbours' states, so its weight at the Fermi level can be too high."], "values": {"filled_shells": {"Pd 4d": {"electrons_per_atom": 9.5, "centre_eV": -3.22, "lower_mark_eV": -4.1, "upper_mark_eV": -2.4}, "Ga 4s": {"electrons_per_atom": 1.5, "centre_eV": -6.17, "lower_mark_eV": -7.4, "upper_mark_eV": -1.8}, "Ga 4p": {"electrons_per_atom": 2.9, "centre_eV": -1.81, "lower_mark_eV": -4.0, "upper_mark_eV": -0.2}}, "states_at_the_fermi_level_per_eV_per_atom": 0.41, "mean_states_per_eV_per_atom_in_ranges_from_the_fermi_level": {"−1.5 to 0 eV": 0.48, "−0.3 to 0 eV": 0.6, "0 to 0.3 eV": 0.33, "0 to 1.5 eV": 0.54}, "shares_at_the_fermi_level_percent": {"Ga 4p": 54, "Ca 3d": 26, "Pd 4d": 9, "Ga 4s": 1, "the rest": 10}, "states_at_the_fermi_level_per_eV_per_atom_of_its_element": {"Ca 3d": 0.25, "Pd 4d": 0.13, "Ga 4s": 0.019, "Ga 4p": 0.78}}, "structure": {"cell": {"a": 5.777, "b": 7.904, "c": 13.84}, "sites": [["Ca", "4d", 0.1365, 0.2436, 0.25], ["Ca", "8e", 0.3591, 0.6064, 0.5992], ["Pd", "8e", 0.1323, 0.5321, 0.0916], ["Ga", "4c", 0.1276, 0.25, 0], ["Ga", "4d", 0.3506, 0.5937, 0.25]], "relaxed_in": "r²SCAN", "starting_structure": "a calculated one from the Materials Project"}, "ground_state": {"method": "r²SCAN", "program": "our DFT code", "energy_above_hull_meV_per_atom": 0, "magnetic_order": "none"}, "notes_on_the_results": {"notes": ["Within 1.5 eV of the Fermi level the density of states, per eV and atom and averaged over about 0.1 eV, is highest (0.73) at +1.20 eV. Within 1.5 eV of the Fermi level it is lowest (0.31) at +0.20 eV."]}, "run_times": {"this_property": ["Our DFT code, r²SCAN single point with density of states, 2 runs (28 atoms, 90 k-points, 540-point k-mesh for the density of states): 2.2 min each on 16 vCPUs (AMD EPYC).", "Of these, the runs added for the analysis of the shells (methods run: r²SCAN) used 36 vCPU-minutes.", "Of these, the runs added for the analysis of the Fermi level (methods run: r²SCAN) used 35 vCPU-minutes.", "A calculation may also rest on runs that weren't added for it."]}}